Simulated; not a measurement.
{"subject": "Segregation of Si in place of Al to the Σ7 (321)[-111] symmetric tilt boundary of RuAl (CsCl type)", "series": ["Guests in place of Al at the Σ7 (321)[-111] symmetric tilt boundary of RuAl (CsCl type), in which the guest changes", "Si in place of Al at the grain boundaries of RuAl (CsCl type), in which the boundary changes"], "method": "Plane-wave PAW r²SCAN, at a cutoff of 450 eV, with no spin–orbit coupling, zero-point energy or entropy. The periodic cell has 180 sites and one guest for every 1.00 nm² of the boundary, 9.4 Å from its images. Its size is fixed, and its second boundary, whose atoms are held, is 12.2 Å away. The learned potential PET-MAD proposed forms at the boundary from 52 starts. r²SCAN relaxed 7 of those forms, mostly the likeliest to be lowest. The perfect crystal, in a cell of 128 sites, was searched likewise. Throughout, the perfect crystal included, the guest replaces one Al atom. It may prefer another sort of site, which isn't compared here. A guest beside a vacancy wasn't tried, and a large one may lie lower there. Relaxations ran to 0.015 eV/Å, looser than the program's default, on 4 k-points with a Gaussian smearing of 0.25 eV. Each energy is a single point on 23 k-points, at a smearing of 0.15 eV, with a search for lower electronic states, extrapolated to no smearing. In those the program solves a few k-points and interpolates to the rest, which isn't its default, and the search's trials take a coarser mesh. The other cells' meshes are about as dense. The other methods are such single points on r²SCAN's lowest structures, scaled to their own volume of RuAl: PBEsol (360 eV, lengths × 0.9975) and RPBE (360 eV, lengths × 1.0131). Neighbours are an element's atoms up to 1.25 times as far as its nearest. A segregation energy is a form's energy less that of the guest's lowest form in the perfect crystal, so a negative one means that the boundary binds it. Whether the guest would dissolve or precipitate isn't tested.", "known_errors": "In our tests on 6 cases in conducting compounds, twice the area moved the lowest segregation energy by 0.03 eV on average (3% of the mean size, and at most 0.05 eV), and the change in the work of separation by 0.02 eV on average (2% of the mean size, and at most 0.03 eV). Harder searches on other potentials found a form over 0.05 eV lower, in the bulk or at the boundary, in 1 of 20 random cases, and on the faces in 1 of 20. The wider cells were of NiAl, RuAl and TiN, the searches were in those, ZrN and TaN, and neither had a silicide or an antisite.", "lab_check": "Too few measurements could be compared to pass or fail our segregation energies in conducting compounds. Against the only one, a loosely measured free energy in NiAl, r²SCAN bound the guest too strongly, by 438% of the measured size.", "clean_boundary": {"method": "r²SCAN", "crystal": "CsCl type", "sigma": 7, "disorientation_deg": 38.21, "energy_J_m2": 1.542, "excess_volume_A": 0.24, "work_of_separation_J_m2": 3.82, "roomiest_hole_radius_A": 1.94, "roomiest_hole_radius_in_the_bulk_A": 1.67, "repeat_in_coincidence_cells": 1, "found_by": "A search of 764 trials on interatomic potentials, ranked by the learned PET-MAD, varied the grains' slide, the boundary's number of atoms and its repeat, at the crystal's composition. r²SCAN relaxed the lowest candidates, and this is the lowest of those that ended soundly, or the simplest that ties with it."}, "in_the_perfect_crystal": [{"form": "in place of Al", "r²SCAN": {"site_without_the_guest": {"neighbours": "8 Ru at a mean 2.58 Å and 6 Al at a mean 2.98 Å", "Voronoi_volume_A3": 13.3}, "guest_to_neighbours_A": {"Ru": [2.52, 2.52, 2.52, 2.53, 2.53, 2.53, 2.53, 2.53], "Al": [3.02, 3.02, 3.02, 3.02, 3.02, 3.02]}, "guest_Voronoi_volume_A3": 12.7, "largest_move_of_the_host_A": 0.06, "guest_Bader_charge_e": 0.58}}], "at_the_boundary": [{"form": "in place of Al, on the plane (the tightest site)", "such_places_per_nm2": 3.0, "r²SCAN": {"site_without_the_guest": {"neighbours": "7 Ru at a mean 2.50 Å and 5 Al at a mean 2.90 Å", "Voronoi_volume_A3": 12.8}, "guest_to_neighbours_A": {"Ru": [2.37, 2.38, 2.4, 2.43, 2.45, 2.45, 2.65], "Al": [2.71, 2.77, 2.95, 3.06, 3.12]}, "guest_Voronoi_volume_A3": 12.2, "largest_move_of_the_host_A": 0.12, "guest_Bader_charge_e": 0.71, "segregation_energy_eV": -0.24}}, {"form": "in place of Al, 2.2 Å from the plane", "such_places_per_nm2": 3.0, "r²SCAN": {"site_without_the_guest": {"neighbours": "7 Ru at a mean 2.55 Å and 5 Al at a mean 2.89 Å", "Voronoi_volume_A3": 13.4}, "guest_to_neighbours_A": {"Ru": [2.36, 2.41, 2.46, 2.47, 2.5, 2.52, 2.63], "Al": [2.75, 2.8, 2.85, 2.98, 3.17]}, "guest_Voronoi_volume_A3": 12.7, "largest_move_of_the_host_A": 0.14, "guest_Bader_charge_e": 0.6, "segregation_energy_eV": -0.03}}, {"form": "in place of Al, 1.3 Å from the plane", "such_places_per_nm2": 3.0, "r²SCAN": {"site_without_the_guest": {"neighbours": "7 Ru at a mean 2.57 Å and 6 Al at a mean 2.98 Å", "Voronoi_volume_A3": 13.7}, "guest_to_neighbours_A": {"Ru": [2.39, 2.45, 2.48, 2.5, 2.57, 2.58, 2.58], "Al": [2.81, 2.83, 2.95, 3.1, 3.16, 3.19]}, "guest_Voronoi_volume_A3": 13.0, "largest_move_of_the_host_A": 0.11, "guest_Bader_charge_e": 0.5, "segregation_energy_eV": 0.11}}, {"form": "in place of Al, 1.5 Å from the plane", "such_places_per_nm2": 3.0, "r²SCAN": {"site_without_the_guest": {"neighbours": "7 Ru at a mean 2.58 Å and 6 Al at a mean 2.93 Å", "Voronoi_volume_A3": 13.6}, "guest_to_neighbours_A": {"Ru": [2.38, 2.44, 2.45, 2.49, 2.56, 2.57, 2.65], "Al": [2.81, 2.86, 2.92, 2.97, 3.11, 3.13]}, "guest_Voronoi_volume_A3": 13.0, "largest_move_of_the_host_A": 0.16, "guest_Bader_charge_e": 0.55, "segregation_energy_eV": 0.11}}, {"form": "in place of Al, 2.3 Å from the plane", "such_places_per_nm2": 3.0, "r²SCAN": {"site_without_the_guest": {"neighbours": "8 Ru at a mean 2.61 Å and 6 Al at a mean 2.98 Å", "Voronoi_volume_A3": 13.4}, "guest_to_neighbours_A": {"Ru": [2.4, 2.43, 2.47, 2.48, 2.51, 2.58, 2.59], "Al": [2.82, 2.84, 2.84, 2.99, 3.18]}, "guest_Voronoi_volume_A3": 12.8, "largest_move_of_the_host_A": 0.29, "guest_Bader_charge_e": 0.59, "segregation_energy_eV": 0.11}}, {"form": "in place of Al, 2.9 Å from the plane", "such_places_per_nm2": 3.0, "r²SCAN": {"site_without_the_guest": {"neighbours": "8 Ru at a mean 2.61 Å and 6 Al at a mean 3.00 Å", "Voronoi_volume_A3": 13.6}, "guest_to_neighbours_A": {"Ru": [2.46, 2.48, 2.49, 2.5, 2.52, 2.53, 2.56, 2.96], "Al": [2.84, 2.92, 2.92, 3.09, 3.11, 3.47]}, "guest_Voronoi_volume_A3": 13.0, "largest_move_of_the_host_A": 0.21, "guest_Bader_charge_e": 0.59, "segregation_energy_eV": 0.12}}, {"form": "in place of Al, 0.3 Å from the plane (the roomiest site)", "such_places_per_nm2": 3.0, "r²SCAN": {"site_without_the_guest": {"neighbours": "8 Ru at a mean 2.71 Å and 6 Al at a mean 3.19 Å", "Voronoi_volume_A3": 15.3}, "guest_off_that_site_A": 0.34, "guest_to_neighbours_A": {"Ru": [2.45, 2.46, 2.48, 2.49, 2.52, 2.58, 2.72], "Al": [2.91, 2.96, 3.11, 3.13, 3.32]}, "guest_Voronoi_volume_A3": 14.2, "largest_move_of_the_host_A": 0.19, "guest_Bader_charge_e": 0.52, "segregation_energy_eV": 0.35}}], "lowest_form": {"segregation_energy_eV": {"r²SCAN": -0.24, "PBEsol": -0.23, "RPBE": -0.25}, "agreement": "The methods agree on the sign. In r²SCAN, PBEsol and RPBE the boundary binds the guest. They span 0.02 eV, or 8% of the largest."}, "cohesion": {"method": "The cell is parted at the weakest cut that was found for the clean boundary (others may be as weak) by 13 Å of vacuum, with a dipole correction, and relaxed. The change in the work of separation is the guest's energy on the faces less that in its lowest form at the boundary (Rice and Wang's measure), so a positive one strengthens it and a negative one embrittles it. This is ideal brittle parting, with no plasticity, and it matters only as far as the guest gathers there. r²SCAN relaxed 4 of the potential's forms on the faces.", "lab_check": "Too few measurements could be compared to pass or fail our changes to cohesion in conducting compounds. r²SCAN had the right sign for 0 of 2 guests that mechanical tests find to strengthen NiAl's boundaries, or for 2 of 2 with the guest left where the cut finds it. No other compound was checked.", "doubts": ["Some of these results are doubtful; see the notes after them."], "with_the_guest_in_its_lowest_form_on_or_just_under_either_face": {"form": "in place of Al, 0.2 Å beneath the outermost plane of a face that ends in Al and Ru", "r²SCAN": {"site_without_the_guest": {"neighbours": "5 Ru at a mean 2.56 Å and 3 Al at a mean 2.92 Å"}, "guest_to_neighbours_A": {"Ru": [2.36, 2.43, 2.44, 2.45, 2.53], "Al": [2.82, 2.83, 2.92]}, "largest_move_of_the_host_A": 0.2, "guest_Bader_charge_e": 0.43, "change_in_work_function_eV": -0.01, "segregation_energy_eV": -0.07}, "change_in_work_of_separation_eV_per_guest": {"r²SCAN": 0.17, "PBEsol": 0.25, "RPBE": 0.12}, "at_this_coverage": {"r²SCAN": {"J_m2": 0.03, "percent_of_the_clean_work": 0.7}}, "agreement": "The methods agree on the sign. In r²SCAN, PBEsol and RPBE it raises the work of separation of the boundary. They span 0.13 eV, or 52% of the largest."}, "with_the_guest_left_where_that_cut_finds_it": "the same form", "notes_on_the_results": {"doubts": ["In r²SCAN, on the faces, the cell without the guest is magnetic, which may be an artefact."]}}, "structure": {"about": "The lowest form at the boundary, relaxed in r²SCAN, in Å, from the guest outwards. The boundary is normal to z.", "cell": [[8.611, -6.444, 0.0], [6.889, 6.444, 0.0], [0.0, 0.0, 24.395]], "atoms": "Si 0.00 0.00 0.00; Ru -1.01 -0.56 -2.07; Ru -1.09 -0.42 2.07; Ru 0.79 1.83 -1.33; Ru 0.73 1.93 1.28; Ru 0.68 -2.36 -0.05; Ru 2.45 -0.05 0.03; Ru -2.65 -0.05 0.04; Al 1.45 -0.41 2.26; Al 1.54 -0.55 -2.24; Al -1.81 1.86 -1.40; Al -1.87 2.00 1.38; Al -1.89 -2.48 -0.16; Al -0.07 -2.68 2.84; Al -0.12 1.29 -3.72; Al -0.17 1.44 3.70; Al -0.14 3.97 -0.16; Al -0.03 -2.80 -2.86; Al 3.30 1.96 1.37; Al 3.36 1.83 -1.40; Al 3.30 -2.44 -0.14; Al -3.64 -0.55 -2.21; Al -3.73 -0.41 2.24; Ru 4.04 -0.43 2.15; Ru 2.52 -2.67 2.79; Ru 2.47 1.31 -3.72; Ru 2.43 1.45 3.70; Ru 0.66 -0.87 4.53; Ru -2.65 -2.67 2.78; Ru 4.13 -0.57 -2.14; Ru -0.89 3.63 -2.84; Ru 0.73 -1.01 -4.54; Ru 2.55 -2.81 -2.83; Ru -2.69 1.30 -3.71; Ru -2.62 -2.81 -2.82; Ru -0.97 -4.49 1.29; Ru -0.93 3.78 2.80; Ru -2.74 1.44 3.69; Ru -0.90 -4.58 -1.32; Ru -2.72 4.03 -0.08; Al 1.58 -4.45 1.37; Ru -4.36 1.87 -1.32; Al 1.70 3.64 -2.86; Al 1.65 3.75 2.84; Al -1.86 -1.00 -4.53; Al -1.92 -0.86 4.53; Ru -4.42 1.96 1.29; Ru -4.46 -2.44 -0.08; Al 1.65 -4.60 -1.40; Al 5.10 -0.02 0.01; Al -5.21 -0.03 0.00; Al 3.24 -0.86 4.56; Al 3.31 -1.00 -4.55; Al -3.47 3.64 -2.87; Al -3.51 3.75 2.85; Ru 0.77 3.15 -5.26; Ru -1.01 -3.15 5.25; Ru -0.98 0.84 -6.10; Ru 0.71 3.29 5.25; Ru -1.03 0.99 6.09; Ru 0.71 -5.00 3.70; Ru -0.95 -3.29 -5.26; Al 1.59 -3.15 5.24; Al 1.55 0.99 6.09; Al 1.61 0.84 -6.11; Ru 0.75 -5.13 -3.71; Al -1.80 3.15 -5.26; Al 5.00 1.44 3.71; Al 5.05 1.29 -3.71; Al 1.65 -3.29 -5.25; Ru -4.43 -1.01 -4.54; Ru -4.50 -0.87 4.53; Al -1.85 3.29 5.24; Al -5.28 1.29 -3.72; Ru -6.21 -0.57 -2.14; Al -5.33 1.44 3.71; Ru -6.30 -0.42 2.14; Al 6.58 -0.42 2.25; Al 3.37 3.16 -5.25; Al 3.32 3.30 5.24; Al -0.21 -1.32 6.93; Al 6.68 -0.55 -2.22; Al -0.14 5.45 -4.55; Al -0.16 -1.47 -6.95; Al -3.56 0.84 -6.10; Al -3.61 0.99 6.08; Al -0.21 5.58 4.56; Ru 4.16 -3.15 5.26; Ru 4.13 0.99 6.09; Ru 5.83 -0.87 4.54; Ru 2.39 -1.32 6.93; Ru 4.19 0.84 -6.10; Ru 2.44 -1.46 -6.94; Ru 4.22 -3.29 -5.26; Ru 5.90 -1.01 -4.54; Ru -2.78 -1.31 6.92; Ru -2.72 -1.46 -6.93; Ru 7.67 -0.05 0.05; Al -0.07 2.69 -7.63; Al -0.15 2.83 7.64; Al -0.17 -5.45 6.09; Al -0.11 -5.60 -6.10; Ru 0.71 -3.60 7.65; Ru 2.51 2.70 -7.65; Ru 2.43 2.85 7.65; Ru 0.68 0.53 8.47; Ru 0.73 0.37 -8.49; Ru -2.66 2.70 -7.65; Ru 0.78 -3.74 -7.65; Ru -1.00 4.98 -6.94; Ru -2.74 2.85 7.65; Al 4.96 -1.32 6.93; Al -1.87 -3.61 7.64; Ru -1.06 5.13 6.93; Al -1.84 0.37 -8.48; Al -1.79 -3.75 -7.63; Al 5.01 -1.47 -6.95; Ru -6.14 0.84 -6.10; Al -1.90 0.55 8.47; Ru -6.20 0.99 6.09; Al -5.38 -1.32 6.93; Al -5.32 -1.47 -6.95; Al 3.29 -3.61 7.64; Al 3.27 0.55 8.48; Al 3.33 0.37 -8.48; Al 3.37 -3.76 -7.63; Ru -1.11 -1.78 9.35; Ru -4.43 0.37 -8.49; Ru -4.49 0.53 8.47; Al 1.46 -1.79 9.33; Al 1.51 -1.93 -9.35; Ru -1.08 -1.96 -9.41; Al -3.71 -1.79 9.33; Al -3.65 -1.93 -9.35; Ru 5.84 0.53 8.47; Ru -0.86 2.23 -10.04; Al 1.76 2.23 -9.93; Ru 4.05 -1.78 9.35; Ru 5.90 0.37 -8.49; Ru -0.98 2.41 10.06; Al 1.62 2.40 9.98; Ru 0.65 4.48 -9.41; Ru 4.09 -1.96 -9.41; Ru 0.61 4.66 9.35; Al -1.93 4.51 -9.35; Al -1.99 4.65 9.33; Al -3.41 2.22 -9.93; Al -0.10 -4.04 9.98; Al 0.04 -4.22 -9.93; Al -0.23 0.02 10.80; Al -0.13 -0.17 -10.83; Al -3.54 2.40 9.98; Al -7.01 0.37 -8.48; Al -7.07 0.55 8.48; Ru 2.32 0.00 10.87; Ru 2.47 -4.03 10.06; Ru 4.31 2.23 -10.04; Ru 4.19 2.41 10.06; Ru 2.42 -0.14 -10.92; Ru 2.59 -4.22 -10.04; Ru -2.85 0.00 10.87; Ru -2.75 -0.14 -10.92; Al 4.93 0.02 10.80; Al 5.03 -0.17 -10.83; Al -5.30 -0.17 -10.83; Al -5.40 0.02 10.80; Al -1.89 -2.14 11.96; Ru 0.65 1.91 -12.13; Ru 0.69 -2.17 12.09; Al -1.97 1.87 -12.19; Al 3.27 -2.14 11.96; Al -0.17 4.31 11.96; Al 3.20 1.87 -12.19; Ru -1.07 -4.53 -12.13; Ru -4.47 -2.17 12.09; Ru -4.52 1.91 -12.13; Al 1.48 -4.57 -12.19; Ru -2.75 4.27 12.09; Ru 7.49 0.00 10.87; Ru 7.59 -0.14 -10.92"}, "run_times": ["relaxations with the learned potential PET-MAD, which propose the guest's sites, 3 runs (128 to 180 atoms): 74 to 195 s each on 16 vCPUs (AMD EPYC, Intel Xeon).", "r²SCAN relaxation, 11 runs (128 to 180 atoms): 93 to 490 s each on 8 vCPUs (AMD EPYC, Intel Xeon).", "r²SCAN single point, with a search for lower electronic states, in the DFT code, 9 runs (128 to 180 atoms): 162 to 1,897 s each on 16 vCPUs (AMD EPYC, Intel Xeon).", "r²SCAN single point, with a search for lower electronic states, in the DFT code, 2 runs (128 to 180 atoms): 28 to 51 s each on one H200.", "PBEsol stresses of the perfect crystal, for its lattice, in the DFT code (2 atoms): 5 s on 16 vCPUs (AMD EPYC).", "PBEsol single point, with a search for lower electronic states, in the DFT code, 2 runs (128 to 180 atoms): 84 to 292 s each on 16 vCPUs (AMD EPYC).", "PBEsol single point, with a search for lower electronic states, in the DFT code, 3 runs (128 to 180 atoms): 17 to 27 s each on one H200.", "RPBE stresses of the perfect crystal, for its lattice, in the DFT code (2 atoms): 5 s on 16 vCPUs (AMD EPYC).", "RPBE single point, with a search for lower electronic states, in the DFT code, 2 runs (128 to 180 atoms): 141 to 784 s each on 16 vCPUs (AMD EPYC, Intel Xeon).", "RPBE single point, with a search for lower electronic states, in the DFT code, 2 runs (128 to 180 atoms): 21 to 62 s each on one H100.", "RPBE single point, with a search for lower electronic states, in the DFT code, 2 runs (180 atoms): 19 to 36 s each on one H200.", "r²SCAN relaxation, 4 runs (180 atoms): 804 to 1,667 s each on 16 vCPUs (AMD EPYC, Intel Xeon).", "r²SCAN relaxation, 2 runs (180 atoms): 29 to 38 s each on one H100.", "r²SCAN single point, with a search for lower electronic states, in the DFT code, 2 runs (180 atoms): 51 to 56 s each on one H100.", "PBEsol single point, with a search for lower electronic states, in the DFT code (180 atoms): 32 s on one H100."]}